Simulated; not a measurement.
{"material": "amorphous SiO₂/largely crystalline HfO₂ with an oxide layer of 75% Cs and 25% Mg", "family": "dipole layers between amorphous silica and largely crystalline hafnia", "design": {"dopant": "Cs", "codopant": "Mg", "share": 25}, "added_cations_1e14_per_cm2": {"Cs": 5.44, "Mg": 1.81}, "method": "Learned potentials made this structure. NEP89 quenched the two films, and PET-MAD relaxed them, and then, with every mass set to 25 u, melted the middle of the stack at 5000 K, held it at 3200 K for 4.5 ps, cooled it to 1400 K in 9 ps and then to 100 K, and relaxed it. r²SCAN at 500 eV (PAW, Γ point, dipole correction) then relaxed it for up to 12 steps, towards 0.12 eV/Å. Atoms tagged 0 stayed where the potentials put them, and those tagged 2 moved as one body. The undoped stacks' and crystalline oxides' values were calculated beforehand in the DFT code, with the same PAW files. A threshold shift is the vacuum step of a blank, which is the same stack with a layer of HfO₂, less this stack's.", "check_against_measurements": "This method missed its check: for six elements, differences between mean shifts were 0.32 V off, where 0.25 was allowed and predicting no change gives 0.44. That supports a large change's direction, and not its size. The other quantities are unchecked. No measured shift was compared for Cs.", "limits": "There is no silicon channel, gate metal or fixed charge, and the layer was put at the interface by hand. The potentials have no explicit long-range electrostatics. PET-MAD's energies favour large dipoles more than r²SCAN's do, so it probably exaggerates differences between layers. The slab's free faces can set its gap. The melt's height is fixed by an assumed volume for each oxide, which the added thickness mostly repeats.", "note": "This is one small glass. Its step scatters from glass to glass by 0.6 to 1.2 V, depending on the layer, so only the mean of many is a prediction. A state's shares are as the DFT code divides it among the atoms, and another division would give other shares.", "zero_of_the_shifts": "The blank only adds HfO₂ to HfO₂, which should shift nothing, yet its vacuum step lies 0.26 ± 0.05 V from that of the stack with no layer, for an unknown cause. So the zero of these shifts is unsure by about that much, and those from the blank were mostly more negative than the measured ones.", "threshold_shift_of_all_cells_V": {"mean": -1.752, "standard_error": 0.116, "cells": 122, "mean_from_the_stack_with_no_layer": -1.481}, "r2SCAN": {"vacuum_step_hafnia_less_silica_eV": -0.475, "slab_gap_eV": 3.675, "highest_filled_state_shares": {"O": 0.93, "Si": 0.05, "Hf": 0.0, "Cs": 0.02, "Mg": 0.0}, "lowest_empty_state_shares": {"O": 0.46, "Si": 0.0, "Hf": 0.54, "Cs": 0.0, "Mg": 0.0}, "threshold_shift_V": -1.524, "largest_force_left_eV_per_angstrom": 0.072, "dopants": {"Cs": {"effective_coordination_number": 5.76, "oxygen_bond_angstrom": 3.1, "share_of_its_oxygens_on_Si": 0.42, "share_of_its_oxygens_on_Hf": 0.61}, "Mg": {"effective_coordination_number": 3.82, "oxygen_bond_angstrom": 2.027, "share_of_its_oxygens_on_Si": 0.71, "share_of_its_oxygens_on_Hf": 0.29}}, "Si_O_Si_bridges": 44, "oxygens_on_one_Si": 8, "O_O_bonds": 0}, "HSE06_on_that_structure": {"vacuum_step_hafnia_less_silica_eV": -0.602, "slab_gap_eV": 4.696}, "structure_from_the_learned_potentials": {"cell_angstrom": [10.5, 10.5, 30.0], "elements": "O O O O Si O O Si O O O Si O O Si O O Si O O O O O O O O O O Si O Si O Si O O Si O Si O O O O Si O Si O O Si O O Si Si Si O O Si O O O O O Si Si O Si Si O Si Si Si O O O O O O O O O O O Hf Hf O Hf Hf O O O O O O O O O O O O O Hf O Hf O Hf O O O Hf O O O O Hf O O O O O Hf O Hf O Hf Hf Hf Hf Hf Hf Hf Hf O O O Hf Hf O O Hf O O O Hf O Hf O Cs O Cs Cs Mg Cs O Mg O O Cs Cs", "tags": "1011110101001111001100110100100110001000100101010101011100000001010010011121111122212121112221212222221212111222111122121121111121221222222211121111111111111", "positions_angstrom": [[1.171, 1.512, 10.3], [8.316, 8.392, 5.545], [5.131, 3.904, 11.907], [2.564, 0.653, 12.518], [9.758, 3.091, 13.123], [6.268, 3.558, 14.282], [6.318, 6.711, 5.366], [5.188, 3.584, 10.304], [1.421, 1.264, 5.62], [6.069, 0.017, 10.631], [6.534, 1.057, 6.045], [5.37, 5.598, 6.058], [3.693, 9.861, 10.163], [4.381, 4.833, 9.542], [9.239, 0.233, 13.413], [10.12, 4.454, 13.828], [9.181, 1.003, 5.686], [1.27, 0.757, 8.917], [10.464, 10.493, 12.285], [8.351, 1.242, 10.325], [0.269, 9.429, 5.821], [5.67, 9.144, 5.853], [9.161, 7.233, 12.585], [3.242, 7.426, 9.22], [2.613, 5.385, 7.661], [7.355, 5.442, 12.811], [7.86, 4.992, 8.222], [8.038, 2.604, 7.403], [5.856, 4.728, 13.204], [3.978, 0.631, 5.821], [2.709, 4.539, 6.277], [9.05, 5.935, 10.384], [2.5, 8.732, 9.981], [3.137, 3.019, 6.574], [5.168, 0.045, 8.118], [8.206, 8.943, 8.445], [1.315, 9.611, 9.273], [0.126, 0.5, 6.204], [1.202, 4.577, 5.684], [2.591, 0.856, 7.99], [6.785, 3.395, 10.038], [9.595, 8.329, 7.866], [6.825, 8.054, 6.127], [4.806, 5.734, 13.808], [2.78, 1.459, 6.489], [4.562, 2.066, 9.931], [8.992, 4.563, 5.883], [8.008, 6.536, 11.621], [10.44, 6.802, 5.892], [7.913, 10.334, 12.498], [10.389, 5.257, 6.365], [1.227, 1.14, 11.923], [3.793, 6.082, 8.502], [8.393, 9.182, 10.063], [9.443, 3.475, 9.68], [7.656, 10.41, 10.884], [3.939, 5.173, 5.389], [8.042, 10.459, 7.879], [7.034, 8.044, 7.756], [0.086, 0.824, 7.816], [4.993, 6.322, 7.458], [9.786, 8.22, 6.251], [7.77, 4.099, 6.872], [6.775, 7.278, 11.034], [9.235, 4.966, 9.092], [4.809, 0.436, 9.657], [6.305, 4.276, 6.214], [5.329, 0.082, 6.495], [8.232, 2.831, 10.521], [7.97, 1.132, 6.768], [10.423, 5.112, 8.0], [1.802, 8.105, 11.284], [9.386, 9.727, 14.64], [9.496, 3.652, 21.045], [5.692, 7.046, 24.58], [9.551, 7.086, 20.943], [1.666, 6.526, 20.392], [3.35, 2.03, 18.87], [5.114, 9.514, 18.259], [8.48, 7.057, 15.982], [8.454, 1.795, 22.818], [1.734, 8.792, 24.206], [4.321, 0.043, 23.107], [2.853, 8.692, 19.398], [9.568, 3.545, 23.107], [4.988, 3.143, 18.797], [5.733, 5.289, 22.624], [1.708, 3.819, 20.393], [9.927, 5.142, 18.507], [5.328, 2.159, 17.0], [8.134, 7.041, 24.632], [2.882, 0.042, 24.631], [3.206, 5.293, 22.818], [1.58, 0.247, 20.646], [0.441, 7.044, 24.578], [3.969, 4.884, 18.638], [5.692, 3.542, 24.582], [0.484, 8.791, 22.621], [2.882, 3.542, 24.634], [1.734, 5.292, 24.206], [8.133, 0.042, 24.63], [6.986, 8.791, 24.207], [6.701, 4.312, 17.849], [1.735, 1.79, 24.206], [4.289, 3.456, 20.922], [0.483, 5.293, 22.62], [7.817, 1.475, 16.481], [8.532, 8.579, 19.832], [4.392, 7.005, 20.937], [3.205, 1.794, 22.818], [8.456, 8.792, 22.817], [8.454, 5.293, 22.816], [8.304, 9.023, 16.158], [8.138, 9.802, 17.993], [10.367, 8.929, 19.126], [6.499, 9.59, 15.854], [8.133, 3.544, 24.634], [5.732, 1.784, 22.624], [1.245, 8.731, 20.454], [0.482, 1.784, 22.622], [3.284, 5.347, 20.434], [6.527, 1.67, 19.366], [6.985, 1.791, 24.208], [4.656, 8.927, 20.103], [6.898, 0.728, 21.035], [0.012, 5.183, 20.46], [8.273, 5.662, 17.614], [7.009, 3.174, 16.102], [4.32, 3.544, 23.11], [2.586, 1.922, 20.662], [2.882, 7.042, 24.632], [5.733, 8.79, 22.624], [8.796, 0.054, 20.979], [9.571, 0.043, 23.105], [6.985, 5.292, 24.208], [3.205, 8.792, 22.817], [0.442, 3.544, 24.576], [4.32, 7.044, 23.107], [5.692, 0.044, 24.58], [0.441, 0.043, 24.578], [6.703, 9.398, 20.321], [6.356, 0.355, 17.537], [8.522, 3.177, 12.061], [9.571, 7.043, 23.105], [8.473, 4.508, 15.922], [4.768, 8.244, 12.591], [4.486, 0.233, 21.018], [9.928, 1.637, 18.826], [2.136, 5.146, 11.96], [8.79, 5.8, 14.318], [4.955, 1.109, 13.714], [7.652, 7.192, 18.692], [10.432, 8.462, 11.684], [9.278, 1.752, 13.979], [0.656, 2.566, 12.468], [1.448, 4.014, 16.589], [4.767, 7.072, 16.633]]}, "structure_after_r2SCAN": {"cell_angstrom": [10.5, 10.5, 30.0], "elements": "O O O O Si O O Si O O O Si O O Si O O Si O O O O O O O O O O Si O Si O Si O O Si O Si O O O O Si O Si O O Si O O Si Si Si O O Si O O O O O Si Si O Si Si O Si Si Si O O O O O O O O O O O Hf Hf O Hf Hf O O O O O O O O O O O O O Hf O Hf O Hf O O O Hf O O O O Hf O O O O O Hf O Hf O Hf Hf Hf Hf Hf Hf Hf Hf O O O Hf Hf O O Hf O O O Hf O Hf O Cs O Cs Cs Mg Cs O Mg O O Cs Cs", "tags": "1011110101001111001100110100100110001000100101010101011100000001010010011121111122212121112221212222221212111222111122121121111121221222222211121111111111111", "positions_angstrom": [[1.114, 1.491, 10.303], [8.316, 8.392, 5.545], [5.022, 3.935, 11.789], [2.509, 0.628, 12.488], [9.715, 3.094, 13.111], [6.086, 3.709, 14.092], [6.318, 6.711, 5.366], [5.157, 3.56, 10.222], [1.421, 1.264, 5.62], [6.084, 0.049, 10.605], [6.534, 1.057, 6.045], [5.37, 5.598, 6.058], [3.702, 9.848, 10.16], [4.379, 4.803, 9.456], [9.17, 0.228, 13.479], [10.057, 4.497, 13.751], [9.181, 1.003, 5.686], [1.27, 0.757, 8.917], [10.412, 10.482, 12.344], [8.376, 1.25, 10.321], [0.269, 9.429, 5.821], [5.67, 9.144, 5.853], [9.074, 7.285, 12.483], [3.224, 7.412, 9.228], [2.613, 5.385, 7.661], [7.227, 5.518, 12.616], [7.86, 4.992, 8.222], [8.038, 2.604, 7.403], [5.714, 4.854, 13.009], [3.978, 0.631, 5.821], [2.709, 4.539, 6.277], [9.031, 5.979, 10.33], [2.495, 8.73, 9.989], [3.137, 3.019, 6.574], [5.168, 0.045, 8.118], [8.206, 8.943, 8.445], [1.332, 9.61, 9.252], [0.126, 0.5, 6.204], [1.202, 4.577, 5.684], [2.591, 0.856, 7.99], [6.76, 3.358, 10.006], [9.595, 8.329, 7.866], [6.825, 8.054, 6.127], [4.641, 5.866, 13.559], [2.78, 1.459, 6.489], [4.526, 2.048, 9.883], [8.992, 4.563, 5.883], [7.936, 6.614, 11.489], [10.44, 6.802, 5.892], [7.874, 10.356, 12.5], [10.389, 5.257, 6.365], [1.158, 1.125, 11.934], [3.793, 6.082, 8.502], [8.426, 9.216, 10.057], [9.43, 3.489, 9.699], [7.665, 10.428, 10.883], [3.939, 5.173, 5.389], [8.042, 10.459, 7.879], [7.034, 8.044, 7.756], [0.086, 0.824, 7.816], [4.993, 6.322, 7.458], [9.786, 8.22, 6.251], [7.77, 4.099, 6.872], [6.739, 7.374, 10.851], [9.235, 4.966, 9.092], [4.806, 0.424, 9.65], [6.305, 4.276, 6.214], [5.329, 0.082, 6.495], [8.21, 2.831, 10.522], [7.97, 1.132, 6.768], [10.423, 5.112, 8.0], [1.773, 8.124, 11.284], [9.222, 9.756, 14.734], [9.081, 3.895, 20.698], [5.275, 7.287, 24.236], [9.095, 7.292, 20.592], [1.285, 6.783, 20.097], [2.982, 2.303, 18.522], [4.751, 9.756, 17.96], [8.313, 7.107, 15.644], [8.038, 2.035, 22.474], [1.318, 9.032, 23.862], [3.904, 0.284, 22.763], [2.483, 8.925, 19.038], [9.152, 3.785, 22.763], [4.637, 3.406, 18.511], [5.316, 5.53, 22.28], [1.345, 4.063, 20.083], [9.643, 5.391, 18.199], [5.001, 2.4, 16.738], [7.717, 7.281, 24.288], [2.465, 0.283, 24.287], [2.789, 5.534, 22.475], [1.193, 0.49, 20.288], [0.024, 7.285, 24.234], [3.604, 5.143, 18.323], [5.275, 3.783, 24.238], [0.068, 9.031, 22.277], [2.466, 3.783, 24.29], [1.317, 5.533, 23.862], [7.717, 0.282, 24.287], [6.57, 9.032, 23.864], [6.37, 4.606, 17.606], [1.318, 2.031, 23.863], [3.935, 3.702, 20.587], [0.066, 5.534, 22.276], [7.462, 1.666, 16.176], [8.18, 8.88, 19.564], [4.005, 7.253, 20.592], [2.788, 2.034, 22.474], [8.04, 9.032, 22.473], [8.037, 5.534, 22.472], [8.041, 9.018, 16.221], [7.8, 10.207, 17.868], [10.01, 9.156, 18.792], [6.311, 9.653, 15.705], [7.716, 3.785, 24.29], [5.316, 2.025, 22.28], [0.894, 8.968, 20.11], [0.065, 2.024, 22.278], [2.901, 5.591, 20.118], [6.164, 1.932, 19.086], [6.568, 2.031, 23.864], [4.267, 9.193, 19.787], [6.551, 0.998, 20.733], [-0.345, 5.402, 20.143], [8.0, 5.855, 17.289], [6.706, 3.385, 15.922], [3.903, 3.784, 22.767], [2.236, 2.129, 20.314], [2.466, 7.283, 24.288], [5.316, 9.031, 22.28], [8.45, 0.305, 20.644], [9.154, 0.284, 22.761], [6.569, 5.533, 23.865], [2.788, 9.033, 22.473], [0.025, 3.785, 24.232], [3.904, 7.285, 22.764], [5.276, 0.284, 24.236], [0.025, 0.283, 24.234], [6.32, 9.663, 20.041], [6.046, 0.575, 17.258], [8.462, 3.181, 12.065], [9.154, 7.284, 22.761], [8.279, 4.584, 15.742], [4.869, 8.41, 12.612], [4.019, 0.503, 20.67], [9.626, 1.88, 18.432], [2.072, 5.181, 11.894], [8.693, 5.862, 14.126], [4.863, 1.247, 13.618], [7.501, 7.685, 18.028], [10.4, 8.497, 11.665], [9.27, 1.765, 13.982], [0.616, 2.571, 12.455], [1.27, 4.188, 16.4], [4.266, 7.355, 16.389]]}, "run_times": ["melt and quench of 2 cells with the learned potential PET-MAD, 64 runs (157 atoms): 2,923 to 5,324 s each on 4 vCPUs (AMD EPYC, Intel Xeon).", "r²SCAN relaxation, 126 runs (157 atoms): 111 to 1,093 s each on 16 vCPUs (AMD EPYC, Intel Xeon).", "HSE06 single point, 4 runs (157 atoms): 379 to 848 s each on 16 vCPUs (AMD EPYC, Intel Xeon)."]}